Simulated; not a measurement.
{"formula": "CuPaSn2S5", "space_group": "Cmc2_1", "property": "one free layer's structure and bands, and the energy to peel it off the crystal", "method": {"name": "r²SCAN+rVV10, with HSE06 for the gap that is marked so", "program": "dft", "known_error": "In our tests its exfoliation energies lay within the wide scatter of measurements for three crystals and 35% under the one measurement for a fourth, the gaps of 11 monolayers were on average a fifth narrower than tunnelling spectra give on a substrate (which itself narrows them), and the ionisation energies of three dichalcogenides were within 0.15 eV of the usual values on a substrate, so that with the narrow gaps their affinities came out 0.4 to 0.6 eV too large, while wide-gap BN's ionisation energy was 1.5 eV too small. Those tests were all without HSE06."}, "notes": ["Energies are for each Å² that the layer has in the crystal.", "X lies along the layer's a, and Y along its b.", "Here k is in the reciprocal vectors of the layer's cell.", "The layer's other figures leave out spin–orbit coupling.", "The layer was relaxed with about 14 Å of vacuum between its images, keeping its symmetry, and wasn't tested for distortions or unstable vibrations.", "The space group and the ground state are the bulk crystal's, as are the sizes of the errors in the later notes, though their warnings about the method hold for the layer too.", "The remaining notes are on the crystal's structure and ground state.", "Few compounds of Pa have been made, so a missing competing phase is likelier than usual.", "r²SCAN+rVV10 puts Cu's and Ag's filled d levels too high, so such a compound's gap is typically 0.6 to 1.1 eV too narrow, and can close.", "With spin–orbit coupling a gap in r²SCAN+rVV10 is usually too narrow, so it needn't be nearer the real one than the gap without."], "caution": "Some of these results are doubtful; see the notes after them.", "values": {"exfoliation_energy_meV_per_Å2": null, "exfoliation_energy_without_relaxing_the_layer_meV_per_Å2": 63.8, "layer_band_gap_eV": null, "layer_spacing_in_the_crystal_Å": 8.83, "shortest_contact_between_layers_Å": 3.21}, "structure": {"free_layer": {"layer_group_in_its_standard_setting": "pm2_1b", "cell": {"a": 3.917, "b": 10.245, "gamma": 90.0}, "columns": ["element", "x", "y", "height_Å"], "atoms": [["Cu", 0.0, 0.0979, -2.069], ["Cu", 0.0, 0.5979, 2.069], ["Pa", 0.5, 0.9444, -4.007], ["Pa", 0.5, 0.4444, 4.007], ["Sn", 0.0, 0.7141, -6.321], ["Sn", 0.5, 0.7244, -0.488], ["Sn", 0.5, 0.2244, 0.488], ["Sn", 0.0, 0.2141, 6.321], ["S", 0.5, 0.8792, -6.649], ["S", 0.0, 0.1103, -4.362], ["S", 0.0, 0.7596, -3.798], ["S", 0.5, 0.9849, -1.483], ["S", 0.0, 0.2951, -1.02], ["S", 0.0, 0.7951, 1.02], ["S", 0.5, 0.4849, 1.483], ["S", 0.0, 0.2596, 3.798], ["S", 0.0, 0.6103, 4.362], ["S", 0.5, 0.3792, 6.649]], "relaxed_in": "r²SCAN+rVV10"}, "bulk_crystal": {"cell": {"a": 3.973, "b": 17.651, "c": 12.042}, "sites": [["Cu", "4a", 0, 0.0703, 0], ["Pa", "4a", 0, 0.2961, 0.4274], ["Sn", "4a", 0, 0.3821, 0.8012], ["Sn", "4a", 0, 0.4131, 0.1702], ["S", "4a", 0, 0.0081, 0.1667], ["S", "4a", 0, 0.1446, 0.4452], ["S", "4a", 0, 0.1931, 0.0693], ["S", "4a", 0, 0.2254, 0.7826], ["S", "4a", 0, 0.4449, 0.401]], "relaxed_in": "r²SCAN+rVV10", "starting_structure": "a calculated one from the Alexandria database"}}, "ground_state": {"method": "r²SCAN+rVV10", "program": "dft", "energy_above_hull_meV_per_atom": 29, "magnetic_order": "none"}, "notes_on_the_results": {"notes": ["The state of the free layer is in doubt, since its cell was still changing at our limit on its steps. So the relaxed layer's figures are unreliable, and none is given as a value. Its structure is given as its runs left it.", "The layer changes its shape when it's freed, with atoms moving by up to 1.4 Å.", "The layer's gap comes out indirect, with its valence top at a point near k = (0.06, 0.22) and its conduction bottom at X, but by under 0.1 eV, too little for the method to settle.", "In HSE06, by the DFT code, at the same positions and without spin–orbit coupling, the layer's gap is 1.53 eV, indirect by 0.14 eV. The crystal's gap in HSE06 is 1.19 eV.", "In the DFT code's r²SCAN+rVV10, the layer's gap is 0.64 eV with spin–orbit coupling and 0.83 eV without.", "The shortest contact between the crystal's layers is Sn–S, which may be partly a chemical bond, unlike those in the van der Waals crystals of our tests.", "The longer bonds between the layers would make the crystal count as three-dimensional if all were about 0.1 Å shorter, so calling it layered says little about how firmly the layers hold."]}, "run_times": {"this_property": ["r²SCAN+rVV10 single point, 4 runs (18 atoms): from 23 s (24 k-points, cell with vacuum) to 38 s (120 k-points) on 16 vCPUs (Intel Xeon), summing to 2.0 min.", "r²SCAN+rVV10 single point, 2 runs (18 atoms, cell with vacuum): 46 s (21 k-points) and 50 s (24 k-points) on 4 vCPUs (Intel Xeon).", "r²SCAN+rVV10 relaxation in a fixed cell, 11 runs (18 atoms, 24 k-points, cell with vacuum): from 38 s to 96 s (both of those: 9 steps) on 16 vCPUs (Intel Xeon), summing to 10 min.", "r²SCAN+rVV10 single point with band energies, 4 runs (18 atoms, 24 k-points, cell with vacuum): from 46 s (bands at 52 k-points) to 1.7 min (bands at 67 k-points) on 16 vCPUs (Intel Xeon), summing to 4.7 min.", "HSE06 single point with band energies, 2 runs (18 atoms): 3.3 min (60 k-points, bands at 1 k-point) and 7.5 min (10 k-points, bands at 8 k-points, cell with vacuum) on 32 vCPUs (Intel Xeon).", "r²SCAN+rVV10+SOC single point with band energies, 2 runs (18 atoms, 21 k-points, cell with vacuum): 83 s (with a search for the band edges over many further k-points) and 91 s (bands at 15 k-points) on 16 vCPUs (Intel Xeon).", "Together these used 11 vCPU-hours."]}}